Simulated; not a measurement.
{"formula": "NaUTiO5", "space_group": "C2/c", "property": "relaxed structure and formation energy", "method": {"name": "r²SCAN+U (U = 1 eV on uranium and 1.4 eV on Ti)", "program": "dft", "known_error": "On oxides and halides of Ce and uranium in our tests, it missed measured formation enthalpies by 0.04 eV per atom on average."}, "notes": ["A learned potential took the relaxation's first steps, and DFT finished it. No distortion of lower symmetry was looked for, except any that an order of spins or orbitals brings, so the crystal may be unstable against one.", "The values with spin–orbit coupling rest on a further run, with no atom moved and the spins started along c. All the others leave it out.", "The hull is built from a list of measured and predicted phases of these elements, in the same method. Most of those were relaxed by a learned potential and then loosely by DFT, which in a few left the potential's cell as it was.", "The energies of the metals with a U, and of O₂, F₂ and Cl₂, each have a shift that is fitted to measured formation enthalpies.", "A label such as O1 counts that element's sites, in the structure's order.", "The formation energy is relative to bcc Na, uranium's fitted energy, Ti's fitted energy and O₂'s fitted energy.", "Our list of phases has no other structure of this formula, so none was compared.", "The moments on uranium are the spins alone, without the orbital moment, which opposes the spin and is usually as large or larger. The real moments on uranium, and their order, may be quite different, or they may vanish.", "Uranium has no stable isotope, so this crystal is radioactive.", "The formation energy isn't corrected for spin–orbit coupling.", "In our tests on UO₂, CeO₂ and CeF₃, the gap in r²SCAN+U was about 1 to 3 eV too narrow (against the measured gaps in Chen and Kaltsoyannis, J. Phys. Chem. C 126, 11426, 2022; Lukens et al., Chemical Science, 2023; and Itoh et al., Journal of Luminescence, 2009).", "With spin–orbit coupling a gap in r²SCAN+U is usually too narrow, so it needn't be nearer the real one than the gap without.", "r²SCAN+U can choose the wrong magnetic order, or give one to a crystal that really has none."], "caution": "Some of these results are doubtful; see the notes after them.", "structure": {"cell": {"a": 7.843, "b": 9.209, "c": 7.997, "beta": 116.92}, "sites": [["Na", "4e", 0, 0.3214, 0.25], ["U", "4a", 0, 0, 0], ["Ti", "4e", 0, 0.6602, 0.25], ["O", "4e", 0, 0.0716, 0.25], ["O", "8f", 0.0466, 0.2262, 0.5877], ["O", "8f", 0.1943, 0.4659, 0.8758]], "relaxed_in": "r²SCAN+U (U = 1 eV on uranium and 1.4 eV on Ti)", "before_relaxation": {"source": "a calculated one from the Alexandria database", "space_group": "C2/c", "cell": {"a": 7.91, "b": 9.258, "c": 8.054, "beta": 117}, "sites": [["Na", "4e", 0, 0.3214, 0.25], ["U", "4a", 0, 0, 0], ["Ti", "4e", 0, 0.6611, 0.25], ["O", "4e", 0, 0.0699, 0.25], ["O", "8f", 0.0457, 0.2254, 0.5869], ["O", "8f", 0.1955, 0.4643, 0.8747]]}}, "values": {"formation_energy_eV_per_atom": -3.149, "energy_above_hull_meV_per_atom": 37, "band_gap_eV": 2.54, "gap_is_direct": true, "least_direct_gap_eV": 2.54, "density_g_per_cm3": 5.02, "volume_Å3_per_atom": 16.09, "magnetic_order": "antiferromagnetic", "kind_of_order_is_decided_in_this_method": true, "net_moment_μB_per_formula_unit": 0.0, "band_gap_with_spin_orbit_eV": 2.2, "dimensions_of_bonding": 3, "is_polar": false, "nearest_neighbours_Å": {"Ti–O": 1.81, "U–O": 2.11, "Na–O": 2.3}, "neighbours": {"Na": "7 O (3 at 2.30 to 2.40, 2 at 2.70 and 2 at 3.22 Å) and 1 Ti at 3.12 Å", "U": "6 O (2 at 2.11, 2 at 2.16 and 2 at 2.18 Å) [UO₆ octahedron, angles 86 to 94°]", "Ti": "4 O (2 at 1.81 and 2 at 1.83 Å) [TiO₄ tetrahedron, angles 100 to 112°]", "O1": "2 U at 2.11 Å and 1 Na at 2.30 Å", "O2": "1 Ti at 1.83 Å, 1 U at 2.18 Å and 2 Na at 2.70 and 3.22 Å", "O3": "1 Ti at 1.81 Å, 1 U at 2.16 Å and 1 Na at 2.40 Å"}, "shortest_distances_of_other_pairs_Å": {"Na–U": 3.57, "U–Ti": 3.71, "U–U": 4.0}, "lowest_mixture_of_other_formulas": [{"formula": "NaUO3", "space_group": "Pnma", "share_of_atoms": 0.625, "formation_energy_eV_per_atom": -3.117, "structure_is_from": "the Materials Project"}, {"formula": "TiO2", "space_group": "I4_1/amd", "share_of_atoms": 0.375, "formation_energy_eV_per_atom": -3.301, "structure_is_from": "the Materials Project"}], "energy_above_that_mixture_meV_per_atom": 37}, "notes_on_the_results": {"notes": ["Through its 7 O, Na shares edges with 2 Na, 4 U and 1 Ti, and corners with 4 Ti. Through its 6 O, U shares edges with 4 Na, and corners with 2 U (U–O–U 143°) and 4 Ti. Through its 4 O, Ti shares an edge with 1 Na, and corners with 4 Na and 4 U.", "The TiO₂ in the mixture lies 8 meV per atom below its usual form, which is in space group P4_2/mnm (COD 9001681).", "Occupations of the f and d shells' natural orbitals, out of 1 for each spin, with U = 1.4 eV on Ti and 1 eV on uranium: U, majority 1.00, 0.25, 0.21, 0.20, 0.08 × 2, 0.07 and minority 0.19, 0.16, 0.15, 0.08 × 2, 0.07, 0.00; Ti, 0.26 × 2, 0.24, 0.19, 0.18 in both spins. These 5f orbitals are found without spin–orbit coupling, which would mix them, so the real states are combinations of them.", "The electrons with a U may settle in several states, and this is the lowest that a search found in this cell.", "The band gap is direct, at the zone-boundary point k = (0.5, 0.5, 0). Here k is in the reciprocal axes of the conventional cell."]}, "run_times": {"relaxation_and_ground_state": ["The learned potential PET-OMat, first guess at the structure, which DFT may not use (16 atoms): 11 s on 4 vCPUs (AMD EPYC).", "r²SCAN+U single point, 10 runs (16 atoms): from 18 s (3×3×3 k-mesh, spin-polarised, light settings) to 56 s (36 k-points, spin-polarised) on 4 vCPUs (Intel Xeon), summing to 5.7 min.", "r²SCAN+U single point, 8 runs (spin-polarised): from 13 s (32 atoms, 16 k-points, light settings) to 57 s (32 atoms, 24 k-points, light settings) on 16 vCPUs, summing to 3.6 min.", "r²SCAN+U search for the lowest filling of the orbitals, 2 runs (16 atoms, 12 k-points, spin-polarised, light settings): 32 s to 3.4 min each on 4 vCPUs (Intel Xeon).", "r²SCAN+U relaxation (16 atoms, 36 k-points, spin-polarised, 7 steps): 1.8 min on 16 vCPUs (Intel Xeon).", "r²SCAN+U single point with band energies, 3 runs (16 atoms, spin-polarised): from 10 s (30 k-points, bands at 16 k-points) to 74 s (144 k-points, bands at 78 k-points) on 16 vCPUs, summing to 2.2 min.", "r²SCAN+U+SOC single point with band energies, 2 runs (16 atoms, 30 k-points): 2.7 min (bands at 16 k-points) and 15 min (with a search for the band edges over many further k-points) on 16 vCPUs (Intel Xeon).", "Together these used 7.5 vCPU-hours."]}}